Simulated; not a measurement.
{"formula": "MgGe2O5", "space_group": "P-1", "property": "point defect", "of": {"defect": "Ge on Mg's site"}, "method": {"name": "HSE06 supercell at one k-point, with the atoms held where r²SCAN left them after a search in PBEsol, and corrected for its size", "program": "VASP 6.6.1, with our DFT code for the band gap and the permittivities, and pydefect 0.10.1 for the correction"}, "notes": ["Charges from +2 to 0 were calculated, in a supercell of 80 atoms whose images lie 9.6 Å apart. There, at one mean-value k-point, away from Γ, VASP relaxed eleven defect structures with PBEsol, and then, with r²SCAN, the best at each charge that the defect held. A relaxation stops, often at its first step in the second functional, once it is predicted to gain under 4 meV more in the first or 8 meV in the second, and that gain is counted. One that runs out of steps may have up to 50 meV left. The size correction (after Kumagai and Oba) uses a static permittivity of 10.5 to 12.9 by axis.", "Only the nearest neighbours are listed, so longer bonds may be left out.", "The remaining notes are on the crystal's structure and ground state.", "The gap in r²SCAN is typically 20 to 30% too narrow, by our tests."], "caution": "Some of these results are doubtful; see the notes after them.", "structure": {"cell": {"a": 5.081, "b": 5.491, "c": 6.727, "alpha": 105.87, "beta": 97.64, "gamma": 111.55}, "sites": [["Mg", "2i", 0.3628, 0.7321, 0.2604], ["Ge", "1a", 0, 0, 0], ["Ge", "1b", 0, 0, 0.5], ["Ge", "2i", 0.3083, 0.678, 0.7593], ["O", "2i", 0.0087, 0.356, 0.1507], ["O", "2i", 0.1215, 0.9542, 0.2504], ["O", "2i", 0.2847, 0.8559, 0.5776], ["O", "2i", 0.3122, 0.359, 0.6218], ["O", "2i", 0.408, 0.1965, 0.0045]], "relaxed_in": "r²SCAN", "starting_structure": "a guess, made by putting other elements into another crystal's structure, and relaxing or resizing it with learned potentials"}, "values": {"host_band_gap_eV": 4.66, "stable_charges": [2, 0], "further_charges_may_be_stable": true, "transition_levels": [{"charges": "+2/0", "above_valence_band_eV": 3.23, "below_conduction_band_eV": 1.43}]}, "ground_state": {"method": "r²SCAN", "program": "our DFT code", "energy_above_hull_meV_per_atom": 33, "magnetic_order": "none"}, "notes_on_the_results": {"notes": ["VASP then ran HSE06 on three of the defect's structures and on the perfect cell, with the atoms held. Those are the states that were stable in r²SCAN or might become so, and the hybrid hasn't tested any other charge. The valence-band top is the perfect cell's highest level, moved by r²SCAN's step from its k-point to the true top, and the gap of 4.7 eV is HSE06's by our DFT code.", "As the Fermi level rises through the gap, the defect's charge goes from +2 to 0. (+2/0) lies 3.23 eV above the valence-band top and 1.43 eV below the conduction-band bottom. It takes more than one electron at once (negative U), and there the charge +1 lies 0.25 eV higher. No negative state was found to be stable in the gap.", "Counting from the valence-band top, the study from r²SCAN's energies, in the same gap, has (+2/0) at 3.28 eV.", "At a charge of +2, it has 6 O at 1.89 to 2.07 Å, where Mg had 6 O at 2.02 to 2.30 Å. At a charge of 0, it has 6 O at 2.06 to 2.46 Å, where Mg had 6 O at 2.02 to 2.30 Å.", "No run was made at a negative charge, since the search stops where PBEsol shows no level of the defect's own for more electrons, so such a state isn't ruled out.", "HSE06 often makes so wide a gap too narrow, by a few tenths of an eV or, in the widest, by over 2 eV, so levels may lie further from one edge or both than is given, and one just inside the true gap may be missed.", "The remaining notes are on the crystal's structure and ground state.", "Learned potentials relaxed some other structures of this formula and put them higher, and DFT didn't calculate them, so one may still be lower."], "on_the_method": {"known_error": "This sort of defect wasn't checked systematically, but donors' levels deeper than 0.1 eV were 0.3 eV from measured ones on average, and anion vacancies' 0.5 eV."}}, "run_times": {"this_property": ["Our DFT code, r²SCAN single point (16 atoms, 60 k-points): 7 s on 4 vCPUs (AMD EPYC).", "Our DFT code, HSE06 single point with band energies (16 atoms, 48 k-points, bands at 1 k-point): 63 s on 16 vCPUs (AMD EPYC).", "Our DFT code, r²SCAN single point with band energies (16 atoms, 120 k-points, bands at 4 k-points): 7 s on 16 vCPUs (AMD EPYC).", "Our DFT code, r²SCAN DFPT Γ-point phonons, permittivity and Born charges with their ground state (16 atoms, 60 k-points, further k-points of its own for the field's response): 37 s on 16 vCPUs (AMD EPYC).", "pydefect, finite-size charge corrections, 10 runs: 2 to 3 s each on 4 vCPUs (AMD EPYC), summing to 25 s.", "Its runs, timed or not, include those on the perfect crystal, and the semilocal search for the defect's structures."]}}